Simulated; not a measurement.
{"subject": "Diffusion of Zn along the Σ13 (510)[001] symmetric tilt boundary of Mo (bcc)", "series": ["Solutes and the host's own atoms diffusing along the Σ13 (510)[001] symmetric tilt boundary of Mo (bcc), in which the moving element changes", "Diffusion of Zn along grain boundaries of Mo (bcc), in which the boundary changes", "Diffusion of Zn along the Σ13 (510)[001] symmetric tilt boundary of metals, in which the host changes"], "method": "Plane-wave PAW r²SCAN, at a cutoff of 450 eV, with no spin–orbit coupling, zero-point energy, tunnelling or entropy. The periodic cell has 126 sites and one defect, 9.3 Å from its images. Its size is fixed, as are the atoms at its second boundary, 13.2 Å away. The perfect crystal's cell has 128 sites, and meshes that are about as dense. A learned potential proposed the defect's forms and the hops between them, some of several atoms at once, within about 4.5 Å of the boundary. An optimiser of ours then relaxed on r²SCAN's forces the forms that might be lowest, and the forms and saddles of the lowest routes, aiming at 0.03 eV/Å, on 6 k-points and with a Gaussian smearing of 0.25 eV. Those runs had no spin. It passed by those of the host's hops that the potential, corrected by the case's DFT results, put about 0.3 eV or more under their route's top. For some lesser hop it found only a path that stays under the route's top, and no saddle. Hops in which atoms pass from site to site in a ring round the cell were left out. Each relaxed hop was traced from end to end, in steps that move no atom by more than about 1 Å, so a short one may have no points but its ends and its top. No frequencies were calculated. Each energy is a single point on 30 k-points, with a search for lower electronic states, extrapolated from a smearing of 0.15 eV. There the program solves a few k-points and interpolates to the rest, and the search's trials take a coarser mesh. The other methods are such single points on r²SCAN's deciding structures, on 30 k-points, scaled to their own volume of Mo: PBEsol (300 eV, lengths × 0.9932) and RPBE (300 eV, lengths × 1.008). Lengths, charges and moments are r²SCAN's. A route is a chain of hops that carries Zn on without end, at least partly along the named direction, and its migration barrier is its highest point over that defect's lowest form. A guest and its vacancy or extra atom travel together, within about half the cell's width, so routes on which they part are left out. Each activation energy counts from the lowest state in its own cell, so where the boundary binds the mover it can have a higher one than the crystal and still carry more. An activation energy adds the cost of forming that defect from the lowest state of Zn in the same cell, with the host's atoms taken from or given to the perfect crystal.", "known_errors": "In random cases without a gap, a second search, twice as hard and on another potential, changed the easiest direction's value by 0.03 eV on average (2% of the mean value), and by over 0.1 eV in 4 of 32, and the other direction's by 0.02 eV on average (1% of the mean value), and by over 0.1 eV in 3 of 32. In tests, mostly of metals' grain boundaries, a new search in a cell of about twice the area changed the easiest direction's value by 0.15 eV on average (8% of the mean value), and by over 0.1 eV in 7 of 12, and the other direction's by 0.13 eV on average (6% of the mean value), and by over 0.1 eV in 3 of 11. One ordered boundary or interface at 0 K isn't a real one, which is more disordered and has many routes.", "lab_check": "This sort missed its lab check, of activation energies in metals. Differences between guests in one metal were off by 0.41 eV, or 148% of their measured size. Differences between metals' self-diffusion were off by 0.50 eV, or 54% of their measured size. Most guests' measurements are of the triple product, which includes segregation, and were compared with the route's top over the guest in the perfect crystal. The median of three of our higher-energy boundaries stood for a polycrystal. Each was taken in its easiest direction, though a real polycrystal needs the harder ones too.", "clean_boundary": {"method": "r²SCAN", "crystal": "bcc", "sigma": 13, "disorientation_deg": 22.62, "energy_J_m2": 1.951, "excess_volume_A": 0.21, "work_of_separation_J_m2": 4.9, "roomiest_hole_radius_A": 2.31, "roomiest_hole_radius_in_the_bulk_A": 1.76, "repeat_in_coincidence_cells": 1, "found_by": "A search of 3,068 trials on interatomic potentials, ranked by the learned PET-MAD, varied the grains' slide, the boundary's number of atoms and its repeat, at the crystal's composition. r²SCAN relaxed the lowest candidates, and this is the lowest of those that ended soundly, or the simplest that ties with it."}, "doubts": ["Some of these results are doubtful; see the notes after them."], "in_the_perfect_crystal": [{"defect": "Zn on a site", "searched": {"PET-MAD": {"starts": 5, "forms": 1}, "r²SCAN": {"forms": 1}}, "forms": [{"form": "A", "Zn": {"neighbours_A": {"Mo": [2.76, 2.76, 2.76, 2.76, 2.76, 2.76, 2.76, 2.76, 3.11, 3.11, 3.11, 3.11, 3.11, 3.11]}, "next_atom_beyond_those_A": 4.46, "Voronoi_volume_A3": 15.9, "from_the_nearest_Mo_site_A": 0.0, "Bader_charge_e": -0.15}, "over_the_lowest_form_eV": {"r²SCAN": 0.0}}], "lowest_form_over_the_lowest_state_of_Zn_here_eV": {"r²SCAN": 0.0, "PBEsol": 0.0, "RPBE": 0.0}}, {"defect": "Zn in place of Mo, with one Mo vacancy", "searched": {"PET-MAD": {"starts": 25, "forms": 5, "paths": 11}, "r²SCAN": {"forms": 3, "paths": 3}}, "forms": [{"form": "A", "Zn": {"neighbours_A": {"Mo": [2.72, 2.72, 2.72, 2.78, 2.79, 2.79, 2.9, 3.01, 3.01, 3.01, 3.2, 3.21, 3.21]}, "next_atom_beyond_those_A": 4.3, "Voronoi_volume_A3": 17.6, "from_the_nearest_Mo_site_A": 0.16, "Bader_charge_e": -0.15}, "emptiest_Mo_site_before_it_was_emptied": {"neighbours_A": {"Mo": [2.73, 2.73, 2.73, 2.73, 2.73, 2.73, 2.73, 2.73, 3.15, 3.15, 3.15, 3.15, 3.15, 3.15]}, "next_atom_beyond_those_A": 4.46, "Voronoi_volume_A3": 15.6}, "nearest_atom_to_that_site_now_A": 2.57, "Zn_to_that_A": 2.57, "over_the_lowest_form_eV": {"r²SCAN": 0.0}}, {"form": "B", "Zn": {"neighbours_A": {"Mo": [2.75, 2.75, 2.75, 2.75, 2.76, 2.76, 2.76, 2.76, 3.1, 3.1, 3.1, 3.1, 3.12]}, "next_atom_beyond_those_A": 4.43, "Voronoi_volume_A3": 16.2, "from_the_nearest_Mo_site_A": 0.01, "Bader_charge_e": -0.24}, "emptiest_Mo_site_before_it_was_emptied": {"neighbours_A": {"Mo": [2.73, 2.73, 2.73, 2.73, 2.73, 2.73, 2.73, 2.73, 3.15, 3.15, 3.15, 3.15, 3.15, 3.15]}, "next_atom_beyond_those_A": 4.46, "Voronoi_volume_A3": 15.6}, "nearest_atom_to_that_site_now_A": 2.71, "Zn_to_that_A": 3.14, "over_the_lowest_form_eV": {"r²SCAN": 0.38}}], "lowest_form_over_the_lowest_state_of_Zn_here_eV": {"r²SCAN": 2.88, "PBEsol": 2.82, "RPBE": 2.58}, "main_hops": [{"hop": 1, "between_forms": ["A", "A"], "atoms_that_move_A": [["Zn", 2.4]], "Zn_at_the_top": {"neighbours_A": {"Mo": [2.65, 2.65, 2.65, 2.65, 2.65, 2.65]}, "next_atom_beyond_those_A": 3.39, "Voronoi_volume_A3": 19.3, "Bader_charge_e": -0.09}, "top_over_its_two_ends_eV": {"r²SCAN": [0.5, 0.5]}, "top_over_the_lowest_form_eV": {"r²SCAN": 0.5}}, {"hop": 2, "between_forms": ["A", "B"], "atoms_that_move_A": [["Mo", 2.68]], "Mo_at_the_top": {"neighbours_A": {"Mo": [2.63, 2.63, 2.67, 2.69, 2.7], "Zn": [2.68]}, "next_atom_beyond_those_A": 3.25, "Voronoi_volume_A3": 19.2, "Bader_charge_e": 0.14}, "top_over_its_two_ends_eV": {"r²SCAN": [1.48, 1.1]}, "top_over_the_lowest_form_eV": {"r²SCAN": 1.48}}], "lowest_route_in_any_direction": {"hops_in_a_repeat": 5, "repeat_A": 2.74, "highest_hop": 2, "migration_barrier_eV": {"r²SCAN": 1.48, "PBEsol": 1.36, "RPBE": 1.33}}}, {"defect": "Zn as an interstitial, or on a site beside an interstitial Mo atom", "not_calculated": "The learned potential put this defect's forms, and any routes that it found, over 1 eV above another's."}], "at_the_boundary": [{"defect": "Zn on a site", "searched": {"PET-MAD": {"starts": 24, "forms": 8}, "r²SCAN": {"forms": 2}}, "forms": [{"form": "A", "Zn": {"height_A": 1.36, "neighbours_A": {"Mo": [2.55, 2.62, 2.62, 2.63, 2.63, 2.71, 2.71, 2.79]}, "next_atom_beyond_those_A": 3.12, "Voronoi_volume_A3": 15.6, "from_the_nearest_Mo_site_A": 0.12, "Bader_charge_e": -0.33}, "over_the_lowest_form_eV": {"r²SCAN": 0.0}}], "lowest_form_over_the_lowest_state_of_Zn_here_eV": {"r²SCAN": 0.0, "PBEsol": 0.0, "RPBE": 0.0}}, {"defect": "Zn in place of Mo, with one Mo vacancy", "searched": {"PET-MAD": {"starts": 168, "forms": 170, "paths": 398}, "r²SCAN": {"forms": 22, "paths": 12, "further_tops_looked_at": 18}}, "forms": [{"form": "A", "Zn": {"height_A": 1.42, "neighbours_A": {"Mo": [2.54, 2.56, 2.58, 2.59, 2.61, 2.64, 2.65, 2.71, 3.03, 3.08]}, "next_atom_beyond_those_A": 3.6, "Voronoi_volume_A3": 14.9, "from_the_nearest_Mo_site_A": 0.21, "Bader_charge_e": -0.46}, "emptiest_Mo_site_before_it_was_emptied": {"height_A": 1.27, "neighbours_A": {"Mo": [2.54, 2.6, 2.6, 2.67, 2.67, 2.73, 2.73, 2.96, 3.15, 3.15, 3.22, 3.3]}, "next_atom_beyond_those_A": 4.05, "Voronoi_volume_A3": 16.1}, "nearest_atom_to_that_site_now_A": 2.17, "Zn_to_that_A": 3.23, "over_the_lowest_form_eV": {"r²SCAN": 0.0}}, {"form": "B", "Zn": {"height_A": 0.03, "neighbours_A": {"Mo": [2.72, 2.76, 2.76, 2.92, 2.92, 2.96, 2.96]}, "next_atom_beyond_those_A": 3.38, "Voronoi_volume_A3": 20.6, "from_the_nearest_Mo_site_A": 1.33, "Bader_charge_e": -0.06}, "emptiest_Mo_site_before_it_was_emptied": {"height_A": 1.27, "neighbours_A": {"Mo": [2.54, 2.6, 2.6, 2.67, 2.67, 2.73, 2.73, 2.96, 3.15, 3.15, 3.22, 3.3]}, "next_atom_beyond_those_A": 4.05, "Voronoi_volume_A3": 16.1}, "nearest_atom_to_that_site_now_A": 1.39, "Zn_to_that_A": 1.39, "over_the_lowest_form_eV": {"r²SCAN": 0.36}}, {"form": "C", "Zn": {"height_A": 1.32, "neighbours_A": {"Mo": [2.58, 2.63, 2.63, 2.64, 2.64, 2.7, 2.72, 2.81, 3.09, 3.12, 3.2, 3.37]}, "next_atom_beyond_those_A": 4.02, "Voronoi_volume_A3": 15.8, "from_the_nearest_Mo_site_A": 0.05, "Bader_charge_e": -0.32}, "emptiest_Mo_site_before_it_was_emptied": {"height_A": 2.19, "neighbours_A": {"Mo": [2.6, 2.6, 2.69, 2.69, 2.84, 2.84, 2.95, 2.95, 3.04, 3.15, 3.15, 3.19, 3.26]}, "next_atom_beyond_those_A": 4.23, "Voronoi_volume_A3": 16.5}, "nearest_atom_to_that_site_now_A": 2.28, "Zn_to_that_A": 4.28, "over_the_lowest_form_eV": {"r²SCAN": 1.55}}, {"form": "D", "Zn": {"height_A": 1.54, "neighbours_A": {"Mo": [2.71, 2.71, 2.71, 2.72, 2.93, 2.93, 2.94, 2.95, 3.09, 3.12, 3.12, 3.24, 3.39]}, "next_atom_beyond_those_A": 4.28, "Voronoi_volume_A3": 17.9, "from_the_nearest_Mo_site_A": 0.16, "Bader_charge_e": -0.19}, "emptiest_Mo_site_before_it_was_emptied": {"height_A": 2.19, "neighbours_A": {"Mo": [2.6, 2.6, 2.69, 2.69, 2.84, 2.84, 2.95, 2.95, 3.04, 3.15, 3.15, 3.19, 3.26]}, "next_atom_beyond_those_A": 4.23, "Voronoi_volume_A3": 16.5}, "nearest_atom_to_that_site_now_A": 2.26, "Zn_to_that_A": 2.91, "over_the_lowest_form_eV": {"r²SCAN": 1.97}}, {"form": "E", "Zn": {"height_A": 1.7, "neighbours_A": {"Mo": [2.69, 2.69, 2.79, 2.83, 2.83, 2.89, 2.91, 2.95, 2.99, 3.11, 3.24, 3.26, 3.38]}, "next_atom_beyond_those_A": 4.16, "Voronoi_volume_A3": 18.1, "from_the_nearest_Mo_site_A": 0.21, "Bader_charge_e": -0.14}, "emptiest_Mo_site_before_it_was_emptied": {"height_A": 3.46, "neighbours_A": {"Mo": [2.69, 2.69, 2.71, 2.71, 2.74, 2.74, 2.75, 2.75]}, "next_atom_beyond_those_A": 3.12, "Voronoi_volume_A3": 15.7}, "nearest_atom_to_that_site_now_A": 2.51, "Zn_to_that_A": 2.51, "over_the_lowest_form_eV": {"r²SCAN": 2.17}}, {"form": "F", "Zn": {"height_A": 2.09, "neighbours_A": {"Mo": [2.65, 2.67, 2.67, 2.71, 2.91, 2.97, 2.97, 2.99, 3.09, 3.09, 3.23]}, "next_atom_beyond_those_A": 3.49, "Voronoi_volume_A3": 18.3, "from_the_nearest_Mo_site_A": 0.25, "Bader_charge_e": -0.26}, "emptiest_Mo_site_before_it_was_emptied": {"height_A": 1.61, "neighbours_A": {"Mo": [2.63, 2.63, 2.71, 2.71, 2.81, 2.81, 2.87, 2.87, 3.04, 3.15, 3.15, 3.2, 3.21, 3.22]}, "next_atom_beyond_those_A": 4.3, "Voronoi_volume_A3": 16.0}, "nearest_atom_to_that_site_now_A": 2.49, "Zn_to_that_A": 2.8, "over_the_lowest_form_eV": {"r²SCAN": 2.35}}, {"form": "G", "Zn": {"height_A": 1.57, "neighbours_A": {"Mo": [2.63, 2.65, 2.66, 2.69, 2.78, 2.85, 2.94, 2.99, 3.0, 3.08, 3.11, 3.27, 3.42]}, "next_atom_beyond_those_A": 4.14, "Voronoi_volume_A3": 16.5, "from_the_nearest_Mo_site_A": 0.21, "Bader_charge_e": -0.26}, "emptiest_Mo_site_before_it_was_emptied": {"height_A": 1.61, "neighbours_A": {"Mo": [2.63, 2.63, 2.71, 2.71, 2.81, 2.81, 2.87, 2.87, 3.04, 3.15, 3.15, 3.2, 3.21, 3.22]}, "next_atom_beyond_those_A": 4.3, "Voronoi_volume_A3": 16.0}, "nearest_atom_to_that_site_now_A": 2.39, "Zn_to_that_A": 3.24, "over_the_lowest_form_eV": {"r²SCAN": 2.45}}], "lowest_form_over_the_lowest_state_of_Zn_here_eV": {"r²SCAN": 1.07, "PBEsol": 1.08, "RPBE": 1.0}, "main_hops": [{"hop": 1, "between_forms": ["one that isn't listed", "one that isn't listed"], "atoms_that_move_A": [["Mo", 2.51], ["Mo", 0.92]], "Mo_at_the_top": {"height_A": 1.78, "neighbours_A": {"Mo": [2.56, 2.57, 2.6, 2.6, 2.81, 2.9, 2.94, 2.96], "Zn": [2.63]}, "next_atom_beyond_those_A": 3.5, "Voronoi_volume_A3": 17.1, "Bader_charge_e": -0.0}, "top_over_the_lowest_form_eV": {"r²SCAN": 1.52}}, {"hop": 2, "between_forms": ["one that isn't listed", "one that isn't listed"], "atoms_that_move_A": [["Mo", 2.09]], "Mo_at_the_top": {"height_A": 1.43, "neighbours_A": {"Mo": [2.53, 2.55, 2.7, 2.75, 2.78, 2.84, 3.05], "Zn": [2.71]}, "next_atom_beyond_those_A": 3.21, "Voronoi_volume_A3": 18.2, "Bader_charge_e": -0.03}, "top": "Its higher end, as no barrier was found between the two.", "top_over_the_lowest_form_eV": {"r²SCAN": 1.54}}, {"hop": 3, "between_forms": ["one that isn't listed", "C"], "atoms_that_move_A": [["Mo", 2.17]], "Mo_at_the_top": {"height_A": 1.35, "neighbours_A": {"Mo": [2.52, 2.55, 2.69, 2.8, 2.81, 2.82, 2.98, 2.98]}, "next_atom_beyond_those_A": 3.19, "Voronoi_volume_A3": 19.0, "Bader_charge_e": -0.0}, "top": "Its higher end, as no barrier was found between the two.", "top_over_the_lowest_form_eV": {"r²SCAN": 1.55}}, {"hop": 4, "between_forms": ["B", "C"], "atoms_that_move_A": [["Mo", 2.45], ["Zn", 1.38]], "Zn_at_the_top": {"height_A": 1.3, "neighbours_A": {"Mo": [2.57, 2.63, 2.64, 2.65, 2.66, 2.67, 2.73, 2.82, 3.1, 3.11, 3.19, 3.37]}, "next_atom_beyond_those_A": 4.0, "Voronoi_volume_A3": 15.6, "Bader_charge_e": -0.32}, "top_over_its_two_ends_eV": {"r²SCAN": [1.19, 0.01]}, "top_over_the_lowest_form_eV": {"r²SCAN": 1.56}}, {"hop": 5, "between_forms": ["D", "F"], "atoms_that_move_A": [["Zn", 2.67]], "Zn_at_the_top": {"height_A": 1.72, "neighbours_A": {"Mo": [2.53, 2.53, 2.6, 2.61, 2.8]}, "next_atom_beyond_those_A": 3.17, "Voronoi_volume_A3": 19.5, "Bader_charge_e": -0.2}, "top_over_its_two_ends_eV": {"r²SCAN": [0.97, 0.58]}, "top_over_the_lowest_form_eV": {"r²SCAN": 2.93}}, {"hop": 6, "between_forms": ["G", "E"], "atoms_that_move_A": [["Mo", 2.66]], "Mo_at_the_top": {"height_A": 2.51, "neighbours_A": {"Mo": [2.56, 2.66, 2.81, 2.84, 2.94, 2.96, 3.08], "Zn": [2.63]}, "next_atom_beyond_those_A": 3.32, "Voronoi_volume_A3": 19.4, "Bader_charge_e": 0.13}, "top_over_its_two_ends_eV": {"r²SCAN": [0.99, 1.27]}, "top_over_the_lowest_form_eV": {"r²SCAN": 3.44}}], "lowest_route_along_[001]": {"hops_in_a_repeat": 12, "repeat_A": {"[001]": 3.15, "[1-50]": 0.0}, "highest_hop": 4, "migration_barrier_eV": {"r²SCAN": 1.56, "PBEsol": 1.53, "RPBE": 1.39}}, "lowest_route_along_[1-50]": {"hops_in_a_repeat": 18, "repeat_A": {"[001]": 1.58, "[1-50]": 8.03}, "highest_hop": 6, "migration_barrier_eV": {"r²SCAN": 3.44, "PBEsol": 3.23, "RPBE": 3.0}}}, {"defect": "Zn as an interstitial, or on a site beside an interstitial Mo atom", "searched": {"PET-MAD": {"starts": 176, "forms": 49, "paths": 931}, "r²SCAN": {"forms": 8, "paths": 10, "further_tops_looked_at": 16}}, "forms": [{"form": "A", "Zn": {"height_A": 0.0, "neighbours_A": {"Mo": [2.49, 2.49, 2.51, 2.51, 2.51, 2.51, 2.51, 2.51, 3.06]}, "next_atom_beyond_those_A": 3.9, "Voronoi_volume_A3": 13.1, "from_the_nearest_Mo_site_A": 2.27, "Bader_charge_e": -0.64}, "over_the_lowest_form_eV": {"r²SCAN": 0.0}}, {"form": "B", "Zn": {"height_A": 1.41, "neighbours_A": {"Mo": [2.56, 2.63, 2.65, 2.65, 2.67, 2.67, 2.77, 2.8, 2.85, 2.98, 3.04, 3.32]}, "next_atom_beyond_those_A": 3.78, "Voronoi_volume_A3": 15.1, "from_the_nearest_Mo_site_A": 0.2, "Bader_charge_e": -0.31}, "Mo_atom_farthest_off_a_site": {"height_A": 0.1, "neighbours_A": {"Mo": [2.44, 2.48, 2.52, 2.56, 2.67, 2.79, 2.83], "Zn": [2.67]}, "next_atom_beyond_those_A": 3.39, "Voronoi_volume_A3": 15.1, "from_the_nearest_Mo_site_A": 1.94}, "Zn_to_that_A": 2.67, "host_atoms_well_off_their_sites": 1, "over_the_lowest_form_eV": {"r²SCAN": 0.78}}, {"form": "C", "Zn": {"height_A": 0.0, "neighbours_A": {"Mo": [2.45, 2.57, 2.57, 2.69, 2.8, 2.92, 2.92, 2.93, 2.94]}, "next_atom_beyond_those_A": 3.58, "Voronoi_volume_A3": 16.7, "from_the_nearest_Mo_site_A": 0.63, "Bader_charge_e": -0.33}, "Mo_atom_farthest_off_a_site": {"height_A": 0.0, "neighbours_A": {"Zn": [2.45], "Mo": [2.49, 2.49, 2.5, 2.71, 2.71, 2.86, 2.86]}, "next_atom_beyond_those_A": 3.4, "Voronoi_volume_A3": 15.2, "from_the_nearest_Mo_site_A": 1.83}, "Zn_to_that_A": 2.45, "host_atoms_well_off_their_sites": 1, "over_the_lowest_form_eV": {"r²SCAN": 1.03}}, {"form": "D", "Zn": {"height_A": 1.69, "neighbours_A": {"Mo": [2.69, 2.72, 2.75, 2.76, 2.79, 2.81, 2.83, 2.95, 2.97, 3.05, 3.12, 3.17, 3.2, 3.45]}, "next_atom_beyond_those_A": 4.32, "Voronoi_volume_A3": 16.4, "from_the_nearest_Mo_site_A": 0.11, "Bader_charge_e": -0.2}, "Mo_atom_farthest_off_a_site": {"height_A": 0.09, "neighbours_A": {"Mo": [2.45, 2.45, 2.5, 2.51, 2.73, 2.82, 2.83, 2.88]}, "next_atom_beyond_those_A": 3.25, "Voronoi_volume_A3": 15.4, "from_the_nearest_Mo_site_A": 1.91}, "Zn_to_that_A": 4.52, "host_atoms_well_off_their_sites": 1, "over_the_lowest_form_eV": {"r²SCAN": 1.6}}], "lowest_form_over_the_lowest_state_of_Zn_here_eV": {"r²SCAN": 0.34, "PBEsol": 0.35, "RPBE": 0.4}, "main_hops": [{"hop": 1, "between_forms": ["A", "B"], "atoms_that_move_A": [["Mo", 2.53], ["Zn", 2.52]], "Zn_at_the_top": {"height_A": 0.74, "neighbours_A": {"Mo": [2.42, 2.47, 2.52, 2.53, 2.62, 2.9, 2.91, 2.96]}, "next_atom_beyond_those_A": 3.31, "Voronoi_volume_A3": 16.2, "Bader_charge_e": -0.24}, "top_over_its_two_ends_eV": {"r²SCAN": [2.2, 1.42]}, "top_over_the_lowest_form_eV": {"r²SCAN": 2.2}}, {"hop": 2, "between_forms": ["C", "D"], "atoms_that_move_A": [["Zn", 3.0], ["Mo", 2.74], ["Mo", 1.76], ["Mo", 1.48]], "Zn_at_the_top": {"height_A": 1.44, "neighbours_A": {"Mo": [2.33, 2.38, 2.42, 2.46, 2.59, 2.61]}, "next_atom_beyond_those_A": 2.94, "Voronoi_volume_A3": 14.8, "Bader_charge_e": -0.46}, "top_over_its_two_ends_eV": {"r²SCAN": [3.3, 2.74]}, "top_over_the_lowest_form_eV": {"r²SCAN": 4.33}}], "lowest_route_along_[001]": {"hops_in_a_repeat": 3, "repeat_A": {"[001]": 3.15, "[1-50]": 0.0}, "highest_hop": 1, "migration_barrier_eV": {"r²SCAN": 2.2, "PBEsol": 2.11, "RPBE": 1.9}}, "lowest_route_along_[1-50]": {"hops_in_a_repeat": 5, "repeat_A": {"[001]": 1.58, "[1-50]": 8.03}, "highest_hop": 2, "migration_barrier_eV": {"r²SCAN": 4.33, "PBEsol": 4.24, "RPBE": 3.91}}}], "result": {"in the perfect crystal": {"carried_in_r²SCAN_by": "Zn in place of Mo, with one Mo vacancy", "activation_energy_eV": {"r²SCAN": 4.35, "PBEsol": 4.18, "RPBE": 3.92}}, "along [001]": {"carried_in_r²SCAN_by": "Zn as an interstitial, or on a site beside an interstitial Mo atom", "activation_energy_eV": {"r²SCAN": 2.54, "PBEsol": 2.46, "RPBE": 2.3}}, "along [1-50]": {"carried_in_r²SCAN_by": "Zn in place of Mo, with one Mo vacancy", "activation_energy_eV": {"r²SCAN": 4.51, "PBEsol": 4.31, "RPBE": 4.01}}, "segregation_energy_eV_negative_if_bound": {"r²SCAN": -0.64, "PBEsol": -0.57, "RPBE": -0.52}, "easiest_top_over_the_lowest_state_in_the_perfect_crystal_eV": {"r²SCAN": 1.9, "PBEsol": 1.89, "RPBE": 1.78}, "easiest_direction_less_the_perfect_crystal_eV": {"r²SCAN": -1.81, "PBEsol": -1.72, "RPBE": -1.61}, "agreement": "The methods agree on the sign. In r²SCAN, PBEsol and RPBE the activation energy is lower along the boundary. They span 0.20 eV, or 11% of the largest.", "with_the_segregation_energy_counted": {"about": "That difference plus the segregation energy is the change in the activation energy of the flux of Zn, while it's dilute and in equilibrium with the perfect crystal. A strongly bound one soon fills its sites, and then gains less.", "easiest_direction_less_the_perfect_crystal_eV": {"r²SCAN": -2.46, "PBEsol": -2.29, "RPBE": -2.14}, "agreement": "The methods agree on the sign. In r²SCAN, PBEsol and RPBE that flux has a lower activation energy along the boundary. They span 0.32 eV, or 13% of the largest."}, "log10_rates": {"about": "The common logarithm of (kT/h) exp(−E/kT), per second, with that activation energy as E. The prefactor is assumed, and entropies and correlation are left out, so it may be off by a few powers of ten.", "at_100_C": {"easiest direction": {"r²SCAN": -21.4, "PBEsol": -20.3, "RPBE": -18.2, "spread": 3.2}, "perfect crystal": {"r²SCAN": -45.9, "PBEsol": -43.6, "RPBE": -40.1, "spread": 5.8}}, "at_400_C": {"easiest direction": {"r²SCAN": -5.9, "PBEsol": -5.3, "RPBE": -4.1, "spread": 1.8}, "perfect crystal": {"r²SCAN": -19.4, "PBEsol": -18.1, "RPBE": -16.2, "spread": 3.2}}}}, "structures": {"of": "Zn as an interstitial, or on a site beside an interstitial Mo atom, at the boundary, relaxed in r²SCAN", "cell_A": [[4.7262, 8.0329, 0.0], [-4.7262, 8.0329, 0.0], [0.0, 0.0, 26.3832]], "boundary_at_z_A": 13.19, "symbols": "Mo Mo Mo Mo Mo Mo Mo Mo Mo Mo Mo Mo Mo Mo Mo Mo Mo Mo Mo Mo Mo Mo Mo Mo Mo Mo Mo Mo Mo Mo Mo Mo Mo Mo Mo Mo Mo Mo Mo Mo Mo Mo Mo Mo Mo Mo Mo Mo Mo Mo Mo Mo Mo Mo Mo Mo Mo Mo Mo Mo Mo Mo Mo Mo Mo Mo Mo Mo Mo Mo Mo Mo Mo Mo Mo Mo Mo Mo Mo Mo Mo Mo Mo Mo Mo Mo Mo Mo Mo Mo Mo Mo Mo Mo Mo Mo Mo Mo Mo Mo Mo Mo Mo Mo Mo Mo Mo Mo Mo Mo Mo Mo Mo Mo Mo Mo Mo Mo Mo Mo Mo Mo Mo Mo Mo Mo Zn", "lowest_form_A": [[0.0, 6.82, 0.0], [1.58, 1.94, 0.0], [0.0, 3.78, 1.27], [0.0, 0.58, 1.61], [0.0, 0.58, 24.78], [0.0, 3.78, 25.11], [-1.58, 14.86, 0.0], [0.0, 9.97, 0.0], [-1.58, 11.81, 1.27], [-1.58, 8.61, 1.61], [-1.58, 8.61, 24.78], [-1.58, 11.81, 25.11], [1.58, 14.86, 0.0], [3.15, 9.97, 0.0], [1.58, 11.81, 1.27], [1.58, 8.61, 1.61], [1.58, 8.61, 24.78], [1.58, 11.81, 25.11], [1.58, 5.63, 2.18], [1.58, 2.46, 2.96], [0.0, 7.41, 3.44], [0.0, 4.35, 4.15], [0.0, 1.22, 4.71], [1.58, 6.18, 5.3], [1.58, 3.09, 5.96], [1.58, 0.0, 6.56], [-0.0, 4.96, 7.17], [-0.0, 1.85, 7.78], [1.57, 6.81, 8.42], [1.58, 3.69, 8.96], [1.58, 0.62, 9.69], [-0.0, 5.59, 10.18], [-0.0, 2.42, 10.77], [1.57, 7.44, 11.57], [1.65, 4.32, 11.84], [1.69, 1.13, 13.2], [0.0, 6.05, 13.19], [1.66, 4.31, 14.54], [1.57, 7.44, 14.82], [0.0, 2.42, 15.61], [0.0, 5.58, 16.2], [1.59, 0.62, 16.69], [1.58, 3.69, 17.42], [1.58, 6.81, 17.97], [0.0, 1.85, 18.6], [0.0, 4.96, 19.21], [1.58, 0.0, 19.82], [1.58, 3.09, 20.43], [1.58, 6.18, 21.08], [0.0, 1.22, 21.67], [0.0, 4.35, 22.23], [0.0, 7.41, 22.95], [1.58, 2.46, 23.42], [1.58, 5.63, 24.21], [-0.0, 13.66, 2.18], [0.0, 10.49, 2.97], [-1.58, 15.44, 3.44], [-1.57, 12.38, 4.15], [-1.57, 9.26, 4.72], [0.0, 14.22, 5.3], [-0.0, 11.12, 5.97], [-0.0, 8.04, 6.57], [-1.58, 12.99, 7.17], [-1.58, 9.88, 7.83], [-0.0, 14.85, 8.41], [-0.0, 11.72, 8.99], [-0.0, 8.65, 9.71], [-1.56, 13.63, 10.18], [-1.57, 10.44, 10.95], [0.0, 15.51, 11.56], [-0.01, 12.28, 11.92], [-0.0, 9.25, 13.19], [-1.56, 14.12, 13.19], [0.0, 12.29, 14.46], [0.0, 15.51, 14.82], [-1.56, 10.44, 15.43], [-1.56, 13.62, 16.2], [0.0, 8.65, 16.67], [0.0, 11.72, 17.39], [0.0, 14.85, 17.97], [-1.57, 9.89, 18.56], [-1.57, 12.99, 19.21], [0.0, 8.04, 19.82], [0.0, 11.12, 20.42], [0.0, 14.22, 21.08], [-1.57, 9.26, 21.66], [-1.57, 12.38, 22.23], [-1.58, 15.44, 22.95], [0.0, 10.49, 23.42], [0.0, 13.66, 24.21], [3.15, 13.66, 2.18], [3.15, 10.49, 2.96], [1.58, 15.44, 3.44], [1.57, 12.38, 4.15], [1.57, 9.26, 4.72], [3.15, 14.22, 5.3], [3.15, 11.12, 5.96], [3.15, 8.04, 6.56], [1.57, 12.99, 7.17], [1.57, 9.89, 7.83], [3.15, 14.84, 8.42], [3.14, 11.73, 8.96], [3.14, 8.65, 9.7], [1.56, 13.62, 10.18], [1.56, 10.44, 10.95], [3.16, 15.48, 11.57], [3.07, 12.35, 11.85], [3.03, 9.16, 13.2], [1.56, 14.12, 13.19], [3.08, 12.35, 14.54], [3.16, 15.48, 14.82], [1.57, 10.44, 15.43], [1.56, 13.62, 16.2], [3.14, 8.65, 16.69], [3.15, 11.72, 17.43], [3.15, 14.85, 17.97], [1.58, 9.89, 18.56], [1.58, 12.99, 19.21], [3.15, 8.04, 19.82], [3.15, 11.12, 20.43], [3.15, 14.22, 21.08], [1.58, 9.26, 21.66], [1.58, 12.38, 22.23], [1.58, 15.44, 22.95], [3.15, 10.49, 23.42], [3.15, 13.66, 24.21], [0.0, 2.99, 13.19]], "top_of_the_easiest_route_A": [[0.0, 6.82, 0.0], [1.58, 1.94, 0.0], [0.0, 3.78, 1.27], [0.0, 0.58, 1.61], [0.0, 0.58, 24.78], [0.0, 3.78, 25.11], [-1.58, 14.86, 0.0], [0.0, 9.97, 0.0], [-1.58, 11.81, 1.27], [-1.58, 8.61, 1.61], [-1.58, 8.61, 24.78], [-1.58, 11.81, 25.11], [1.58, 14.86, 0.0], [3.15, 9.97, 0.0], [1.58, 11.81, 1.27], [1.58, 8.61, 1.61], [1.58, 8.61, 24.78], [1.58, 11.81, 25.11], [1.57, 5.63, 2.17], [1.56, 2.45, 2.96], [-0.01, 7.4, 3.43], [-0.02, 4.33, 4.15], [-0.02, 1.2, 4.7], [1.54, 6.16, 5.3], [1.54, 3.08, 5.97], [1.54, -0.02, 6.54], [-0.03, 4.93, 7.19], [-0.05, 1.81, 7.75], [1.52, 6.76, 8.42], [1.5, 3.68, 9.02], [1.51, 0.57, 9.62], [-0.05, 5.52, 10.26], [-0.14, 2.26, 10.72], [1.55, 7.47, 11.56], [3.05, 3.17, 12.94], [1.5, 1.16, 13.48], [-0.01, 6.18, 13.18], [1.63, 4.47, 14.6], [1.63, 7.53, 14.83], [0.07, 2.46, 15.46], [0.05, 5.63, 16.23], [1.62, 0.66, 16.72], [1.63, 3.73, 17.44], [1.63, 6.86, 17.99], [0.04, 1.88, 18.57], [0.04, 4.98, 19.23], [1.61, 0.02, 19.83], [1.61, 3.11, 20.44], [1.6, 6.2, 21.09], [0.02, 1.24, 21.67], [0.02, 4.36, 22.24], [0.02, 7.42, 22.95], [1.59, 2.47, 23.42], [1.58, 5.64, 24.21], [-0.01, 13.66, 2.17], [-0.01, 10.48, 2.96], [-1.59, 15.43, 3.43], [-1.6, 12.37, 4.15], [-1.6, 9.24, 4.7], [-0.03, 14.2, 5.3], [-0.03, 11.1, 5.95], [-0.03, 8.01, 6.56], [-1.63, 12.96, 7.18], [-1.62, 9.85, 7.76], [-0.06, 14.81, 8.41], [-0.05, 11.71, 8.94], [-0.04, 8.61, 9.65], [-1.66, 13.59, 10.22], [-1.65, 10.37, 10.69], [-0.03, 15.52, 11.57], [0.08, 12.43, 11.76], [0.08, 9.3, 13.43], [-1.57, 14.19, 13.18], [0.12, 12.38, 14.52], [0.03, 15.51, 14.84], [-1.5, 10.48, 15.61], [-1.5, 13.67, 16.23], [0.06, 8.7, 16.7], [0.06, 11.76, 17.43], [0.05, 14.88, 17.99], [-1.53, 9.91, 18.61], [-1.54, 13.02, 19.23], [0.04, 8.06, 19.83], [0.04, 11.14, 20.44], [0.03, 14.24, 21.09], [-1.55, 9.27, 21.68], [-1.55, 12.4, 22.24], [-1.56, 15.45, 22.95], [0.01, 10.5, 23.42], [0.01, 13.67, 24.21], [3.14, 13.66, 2.17], [3.14, 10.48, 2.96], [1.56, 15.43, 3.42], [1.55, 12.37, 4.14], [1.55, 9.24, 4.71], [3.13, 14.2, 5.3], [3.11, 11.1, 5.95], [3.11, 8.0, 6.55], [1.54, 12.96, 7.16], [1.53, 9.86, 7.79], [3.12, 14.81, 8.4], [3.1, 11.69, 8.97], [3.08, 8.6, 9.64], [1.56, 13.64, 10.15], [1.49, 10.39, 10.87], [3.12, 15.51, 11.56], [2.95, 12.24, 11.89], [3.18, 9.4, 13.23], [1.6, 14.17, 13.2], [3.27, 12.35, 14.45], [3.2, 15.53, 14.85], [1.65, 10.51, 15.45], [1.64, 13.65, 16.2], [3.2, 8.7, 16.68], [3.2, 11.76, 17.4], [3.19, 14.88, 17.98], [1.62, 9.92, 18.57], [1.62, 13.01, 19.22], [3.19, 8.06, 19.83], [3.18, 11.14, 20.43], [3.18, 14.24, 21.08], [1.6, 9.27, 21.67], [1.6, 12.4, 22.24], [1.59, 15.45, 22.95], [3.16, 10.5, 23.42], [3.16, 13.67, 24.2], [0.65, 3.75, 12.45]]}, "notes_on_the_results": {"doubts": ["For Zn as an interstitial, or on a site beside an interstitial Mo atom, at the boundary: its highest hop along [1-50] moves 4 atoms at once, by 9.0 Å in all, in a cell only 9.3 Å wide, so its barrier may depend on that width."]}, "run_times": ["search for forms and paths on the learned potential PET-MAD, 29 runs (125 to 129 atoms): 2 to 3,545 s each on 8 vCPUs (AMD EPYC, AMD EPYC 9755, Intel Xeon).", "search for forms and paths on the learned potential PET-MAD, 2 runs (125 to 127 atoms): 2,344 to 6,117 s each on 16 vCPUs (AMD EPYC 9755).", "force constants on the learned potential PET-MAD, from which DFT's optimiser starts, 22 runs (125 to 127 atoms): 36 to 226 s each on 8 vCPUs (AMD EPYC 9755).", "r²SCAN relaxations of forms, paths and saddles in the DFT code, 28 runs (125 to 127 atoms): 14 to 278 s each on one H100.", "r²SCAN single point, with a search for lower electronic states, in the DFT code, 25 runs (125 to 128 atoms): 32 to 65 s each on one H100.", "PBEsol stresses of the perfect crystal, for its lattice, in the DFT code (1 atoms): 5 s on 16 vCPUs (AMD EPYC).", "PBEsol single point, with a search for lower electronic states, in the DFT code, 11 runs (125 to 128 atoms): 20 to 27 s each on one H100.", "RPBE stresses of the perfect crystal, for its lattice, in the DFT code (1 atoms): 4 s on 16 vCPUs (AMD EPYC).", "RPBE single point, with a search for lower electronic states, in the DFT code, 11 runs (125 to 128 atoms): 17 to 23 s each on one H100.", "r²SCAN single point, with a search for lower electronic states, in the DFT code (126 atoms): 46 s on one H200.", "PBEsol single point, with a search for lower electronic states, in the DFT code (126 atoms): 20 s on one H200.", "RPBE single point, with a search for lower electronic states, in the DFT code (126 atoms): 19 s on one H200.", "r²SCAN relaxations of forms, paths and saddles in the DFT code, 7 runs (127 to 128 atoms): 425 to 1,130 s each on 8 vCPUs (AMD EPYC 9755).", "r²SCAN single point, with a search for lower electronic states, in the DFT code (128 atoms): 265 s on 16 vCPUs (AMD EPYC).", "PBEsol single point, with a search for lower electronic states, in the DFT code (128 atoms): 143 s on 16 vCPUs (AMD EPYC).", "RPBE single point, with a search for lower electronic states, in the DFT code (128 atoms): 108 s on 16 vCPUs (AMD EPYC)."]}